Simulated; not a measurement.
{"material": "amorphous Hf₂La₂O₇ on GaN", "family": "amorphous insulators on GaN and silicon carbide", "design": {"channel": "GaN", "host": "Hf", "guest": "La", "share": 0.5, "nitrogen": 0}, "what": "band alignment of amorphous Hf₂La₂O₇ on GaN(0001)", "method": "The line-up is the mean of 10 stacks in r²SCAN, and the insulator's edges are the median of 6 vibrating cells in dielectric-dependent PBE0. All were quenched with the learned potential PET-MAD. The channel's edges are HSE06's, with spin–orbit coupling. The code is our DFT code, but for the channel's lattice and spin–orbit shift and the permittivity, which are VASP's. The interfaces are abrupt, with no interlayer. A stack has a gap if r²SCAN gives it over 0.3 eV at its one k-point. The others are averaged in, and the barriers are unsound if they are the majority. The optical permittivity is from r²SCAN in VASP.", "check_against_measurements": {"summary": "Barriers for holes were compared with 18 photoemission values from three groups, mostly of simple oxides on GaN. A change of insulator within one group's values was 0.63 eV off, against 1.03 eV for predicting no change, but among the metal oxides alone it was hardly better than predicting no change. Barriers for electrons failed the same check (1.6 eV off, no better than no change), and oxynitrides, the interface's own dipole and the other properties are unchecked.", "properties": {"barrier for holes": {"bar": "missed, with an error in a change of 0.63 eV, where 0.5 was allowed and predicting no change gives 1.03", "least_change_taken_as_resolved": "0.65 eV"}}, "failed": {"barrier for electrons": "an error in a change of 1.63 eV, against a bar of 0.50 and 1.60 for predicting no change"}}, "known_limit": "Against 12 measured cases on GaN and SiC, ten of this method's conduction edges were within about 0.8 eV, as often high as low. MgO's was about 3 eV too low, and that of an oxide of Al and Ti 1.5 eV too high. So a change in the barrier for electrons between insulators was no better than predicting none.", "caveats": ["By our own rule, a cell is partly crystallised if its cations' strongest Bragg peak is over half a perfect crystal's. Glassy ones have 0.15 to 0.4 of it, and some lie between.", "The hybrid's gaps of these glasses can miss those of real films by about 2 eV either way. Silica's is 9.9 eV against a measured 8.9 (Afanas'ev and Stesmans, 2000), and MgO's barriers on GaN are 2.3 eV for holes and 0.1 for electrons, against a measured 1.2 and 2.8 (Supardan and colleagues, 2019)."], "against_photoemission": "This very pair wasn't compared. In the check's HfO₂ on GaN, the barrier for holes is 0.31 eV above the median of 2 series of measurements (whose values span 1.3 eV). In the check's La₂O₃ on GaN, the barrier for holes is 0.97 eV below one group's measured value. This design may miss by another amount.", "percent_of_stacks_with_a_gap": 100.0, "channel_gap_ev": 3.154, "values": {"electron_barrier_ev": 1.916, "hole_barrier_ev": 0.696, "insulator_gap_ev": 5.766, "density_g_cm3": 7.391, "optical_permittivity": 4.081}, "standard_errors_of_sampling": {"electron_barrier_ev": 0.131, "hole_barrier_ev": 0.122, "insulator_gap_ev": 0.07, "density_g_cm3": 0.074, "optical_permittivity": 0.04}, "partly_crystallised_but_counted_with_the_rest": {"stacks": "1 of 10", "cells_of_the_glass": "1 of 6"}, "definitions": "The barrier for holes is the channel's valence edge less the insulator's, and that for electrons is the insulator's conduction edge less the channel's. By our own rule, the glass's valence edge passes over one filled level for every 20 anions, which in oxides usually puts it 0.2 to 0.7 eV under the highest, and with nitrogen can put it further. Its conduction edge passes over up to as many empty levels that are spread over fewer than ten atoms.", "run_times": ["r²SCAN and HSE06 on the channel's crystal in our DFT code (4 atoms): 11 s on 16 vCPUs (Intel Xeon).", "melt, quench and vibrations of the glass with PET-MAD, 6 runs (99 atoms): 818 to 2,254 s each on 4 vCPUs (AMD EPYC, Intel Xeon).", "r²SCAN relaxation of the glass in our DFT code, 6 runs (99 atoms): 129 to 934 s each on 16 vCPUs (AMD EPYC, Intel Xeon).", "levels of the glass in our DFT code, once with HSE06 and twice with dielectric-dependent PBE0, 6 runs (99 atoms): 466 to 1,230 s each on 16 vCPUs (AMD EPYC, Intel Xeon).", "melt and quench of the insulator on the channel with PET-MAD, 10 runs (276 atoms): 660 to 1,220 s each on 16 vCPUs (AMD EPYC, Intel Xeon).", "r²SCAN relaxation of the stack in our DFT code, 10 runs (366 atoms): 418 to 2,090 s each on 16 vCPUs (AMD EPYC, Intel Xeon)."]}